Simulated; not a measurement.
{"formula": "LiGaBr4", "space_group": "P2_1/c", "property": "Seebeck coefficient against doping and temperature", "of": {"carriers": "holes"}, "method": {"name": "Boltzmann equation at a constant relaxation time, on r²SCAN's bands with spin–orbit coupling and without rVV10", "program": "The DFT code and BoltzTraP2 26.3.1", "known_error": "In our only tests with gaps over 1 eV in r²SCAN, on three oxides and TiCoSb, whose gaps reach 2.2 eV, it fell short of all 14 measured coefficients, typically by a third. Our checks add no k-points between the lines that a note describes, so a value can occasionally be off by several times what they show, above all where many bands cross near an edge, as in a supercell."}, "notes": ["Each mass is that of one parabolic band with as many holes and the same conductivity or Seebeck coefficient.", "The values without an axis are for grains of all orientations side by side. In so low a symmetry the axes are the conductivity's principal ones, which are found anew at each doping and temperature.", "While one sign of carrier conducts, the coefficient depends on how the relaxation time changes with energy, and not on its length. The second set of values has scattering in proportion to the density of states, which in doped crystals missed measurements by more, nearly always falling short, and sometimes had the wrong sign.", "The highest power factor is sought among the dopings of 10¹⁷ to 10²¹ per cm³ that give the coefficient the carriers' own sign, and leave the Fermi level within 0.5 eV of the gap.", "Doping only moves the Fermi level in the static crystal's bands, which is crude at 10²¹ per cm³. Phonon drag and polarons are left out, and whether the crystal can be so doped or so heated isn't calculated.", "The remaining notes are on the crystal's structure and ground state.", "The gap of a halide in r²SCAN+rVV10 is typically 25 to 35% too narrow, by our tests."], "values": {"net_doping_per_cm3": [1e+18, 1e+19, 1e+20, 1e+21], "seebeck_coefficient_microvolt_per_K": {"300 K": [629, 432, 246, 98], "600 K": [730, 532, 336, 150], "900 K": [773, 574, 376, 182]}, "seebeck_coefficient_with_scattering_by_density_of_states_microvolt_per_K": {"300 K": [532, 336, 155, 46], "600 K": [654, 456, 262, 92], "900 K": [714, 515, 318, 130]}, "seebeck_coefficient_by_axis_microvolt_per_K": {"best conducting": {"300 K": [633, 436, 249, 102], "600 K": [731, 532, 336, 148], "900 K": [768, 569, 371, 174]}, "second": {"300 K": [626, 429, 243, 84], "600 K": [729, 530, 334, 152], "900 K": [781, 582, 385, 194]}, "third": {"300 K": [617, 420, 237, 118], "600 K": [734, 536, 340, 155], "900 K": [777, 578, 381, null]}}, "conductivity_over_relaxation_time_1e18_per_ohm_m_s": {"300 K": [0.0082, 0.081, 0.76, 5.8], "600 K": [0.0055, 0.055, 0.54, 4.5], "900 K": [0.004, 0.04, 0.39, 3.4]}, "conductivity_over_relaxation_time_by_axis_1e18_per_ohm_m_s": {"best conducting": {"300 K": [0.014, 0.14, 1.3, 10], "600 K": [0.0096, 0.096, 0.94, 8.0], "900 K": [0.0068, 0.068, 0.67, 5.9]}, "second": {"300 K": [0.0079, 0.078, 0.73, 5.4], "600 K": [0.0051, 0.051, 0.5, 4.1], "900 K": [0.0037, 0.037, 0.37, 3.2]}, "third": {"300 K": [0.0027, 0.027, 0.24, 1.8], "600 K": [0.0018, 0.018, 0.17, 1.5], "900 K": [0.0013, 0.013, 0.13, null]}}, "fermi_level_below_the_valence_band_top_eV": {"300 K": [-0.12, -0.06, 0.0, 0.1], "600 K": [-0.32, -0.2, -0.08, 0.06], "900 K": [-0.54, -0.36, -0.18, 0.01]}, "conductivity_mass_in_electron_masses": {"300 K": [3.4, 3.5, 3.7, 4.9], "600 K": [5.1, 5.1, 5.2, 6.2], "900 K": [7.1, 7.1, 7.2, 8.2]}, "seebeck_mass_in_electron_masses": {"300 K": [2.9, 2.9, 3.0, 3.5], "600 K": [3.1, 3.1, 3.1, 3.0], "900 K": [2.9, 2.9, 2.9, 2.7]}, "highest_power_factor_over_relaxation_time_1e10_W_per_m_K2_s": {"300 K": 6.1, "600 K": 11, "900 K": 11}, "doping_at_that_power_factor_per_cm3": {"300 K": 5e+20, "600 K": 7e+20, "900 K": 9e+20}, "seebeck_coefficient_at_that_power_factor_microvolt_per_K": {"300 K": 140, "600 K": 177, "900 K": 191}, "gap_of_these_bands_eV": 3.87}, "structure": {"cell": {"a": 7.38, "b": 6.736, "c": 13.48, "beta": 92.85}, "sites": [["Li", "4e", 0.1482, 0.0088, 0.3733], ["Ga", "4e", 0.2984, 0.1772, 0.5998], ["Br", "4e", 0.0632, 0.1745, 0.187], ["Br", "4e", 0.1892, 0.6474, 0.067], ["Br", "4e", 0.3122, 0.1726, 0.945], ["Br", "4e", 0.4315, 0.6867, 0.8052]], "relaxed_in": "r²SCAN+rVV10", "starting_structure": "a calculated one from the Materials Project"}, "ground_state": {"method": "r²SCAN+rVV10", "program": "dft", "energy_above_hull_meV_per_atom": 0, "magnetic_order": "none"}, "notes_on_the_results": {"notes": ["The bands have a gap of 3.87 eV, against a gap of 4.01 eV without spin–orbit coupling.", "The sums count the calculated bands' states within 1.2 eV of the band edges, with BoltzTraP2's limit on the Fermi function's argument (fd._FD_XMAX) set to 60. For the second set, our script finds the mean squared velocity at each energy in bins of 0.005 meV, on up to eight randomly shifted k-meshes.", "BoltzTraP2 interpolated the bands from 328 k-points that symmetry leaves distinct, and misses further points near the edges by about 2 meV. The crystal's lattice planes lie up to 13.5 Å apart, so each k-point near a band edge was put on a line of 16 across the zone, at right angles to those planes. As a check, the sums were repeated with lines of half as many, and with a Fourier series that is smoother from one line to the next, each time with other random shifts. That changes the given tables of Seebeck coefficients and conductivities by 5% or less, with a coefficient's size taken as at least 86 μV/K and at most 500. Any that it changes by over 5%, or doesn't give, is null, as is an axis's coefficient wherever its conductivity is. So is any mass or power factor that rests on one, or itself changes by over 10%, or whose best doping isn't settled."]}, "run_times": {"this_property": ["r²SCAN single point (24 atoms, 18 k-points): 14 s on 4 vCPUs (AMD EPYC).", "r²SCAN single point (24 atoms, 60 k-points): 12 s on 16 vCPUs (AMD EPYC).", "r²SCAN single point with band energies, 4 runs (24 atoms, 18 k-points): from 7 s (bands at 10 k-points) to 17 s (bands at 66 k-points) on 16 vCPUs (AMD EPYC), summing to 42 s.", "r²SCAN+SOC single point with band energies, 3 runs (24 atoms, 18 k-points): from 28 s (bands at 18 k-points) to 55 s (bands at 22 k-points) on 16 vCPUs, summing to 2.0 min.", "r²SCAN+SOC single point with band energies, 2 runs (24 atoms, 18 k-points): 2.4 min (bands at 137 k-points) and 9.7 min (bands at 136 k-points) on 16 vCPUs (Intel Xeon).", "BoltzTraP2, band interpolation and Boltzmann transport, 3 runs (24 atoms, 24 bands): from 13 s (166 irreducible k-points) to 18 s (328 irreducible k-points) on 4 vCPUs (AMD EPYC), summing to 47 s.", "Together these used 4.1 vCPU-hours."]}}